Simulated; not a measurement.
{"formula": "CaCoP4O12", "space_group": "C2/c", "property": "relaxed structure and formation energy", "method": {"name": "r²SCAN+U (U = 2.3 eV on Co)", "program": "dft", "known_error": "On oxides and halides with a U in our tests, it missed measured formation enthalpies by 0.03 eV per atom and volumes by 1% on average. Its competing phases and elements may have used any of our builds. Put on one zero, their energies agreed within 0.13 meV per atom in nine of ten, but about one magnetic run in fifty ended in another state."}, "notes": ["The hull is built from a list of measured and predicted phases of these elements, in the same method. Most of those were relaxed by a learned potential and then loosely by DFT, which in a few left the potential's cell as it was.", "The energies of the metals with a U, and of O₂, F₂ and Cl₂, each have a shift that is fitted to measured formation enthalpies.", "A label such as P1 counts that element's sites, in the structure's order.", "The formation energy is relative to fcc Ca, Co's fitted energy, black P (measured enthalpies usually start from red P or else from white P, which lies higher) and O₂'s fitted energy.", "Our list of phases has no other structure of this formula, so none was compared.", "The relaxed crystal is itself among the listed phases, one from the Materials Project.", "In our tests on oxides, the gap in r²SCAN with a U missed measured ones by 0.5 eV on average, and was about as often too wide as too narrow.", "r²SCAN+U can choose the wrong magnetic order, or give one to a crystal that really has none."], "caution": "Some of these results are doubtful; see the notes after them.", "structure": {"cell": {"a": 12.231, "b": 8.715, "c": 9.918, "beta": 118.65}, "sites": [["Ca", "4e", 0, 0.5499, 0.25], ["Co", "4c", 0.25, 0.25, 0], ["P", "8f", 0.0029, 0.2206, 0.471], ["P", "8f", 0.1916, 0.0025, 0.6965], ["O", "8f", 0.0392, 0.3607, 0.4199], ["O", "8f", 0.0558, 0.2376, 0.9264], ["O", "8f", 0.0868, 0.1191, 0.1761], ["O", "8f", 0.1228, 0.1128, 0.5512], ["O", "8f", 0.2111, 0.4193, 0.8274], ["O", "8f", 0.233, 0.0855, 0.8424]], "relaxed_in": "r²SCAN+U (U = 2.3 eV on Co)", "before_relaxation": {"source": "a calculated one from the Materials Project", "space_group": "C2/c", "cell": {"a": 12.249, "b": 8.766, "c": 10.222, "beta": 117.97}, "sites": [["Ca", "4e", 0, 0.5471, 0.25], ["Co", "4c", 0.25, 0.25, 0], ["P", "8f", 0.0038, 0.2225, 0.4755], ["P", "8f", 0.1893, 0.0069, 0.6952], ["O", "8f", 0.0306, 0.3604, 0.412], ["O", "8f", 0.0595, 0.2446, 0.9285], ["O", "8f", 0.0737, 0.1055, 0.1568], ["O", "8f", 0.1328, 0.135, 0.5671], ["O", "8f", 0.2153, 0.4205, 0.8311], ["O", "8f", 0.2282, 0.0766, 0.8432]]}}, "values": {"formation_energy_eV_per_atom": -2.526, "energy_above_hull_meV_per_atom": 0, "band_gap_eV": 3.85, "gap_is_direct": true, "least_direct_gap_eV": 3.85, "density_g_per_cm3": 2.97, "volume_Å3_per_atom": 12.88, "magnetic_order": "antiferromagnetic", "kind_of_order_is_decided_in_this_method": true, "net_moment_μB_per_formula_unit": 0.0, "dimensions_of_bonding": 3, "is_polar": false, "nearest_neighbours_Å": {"P–O": 1.47, "Co–O": 2.06, "Ca–O": 2.24}, "neighbours": {"Ca": "6 O (2 at 2.24, 2 at 2.33 and 2 at 2.41 Å) [CaO₆ octahedron, angles 78 to 98°]", "Co": "6 O (2 at 2.06 and 4 at 2.13 Å) [CoO₆ octahedron]", "P1 and P2": "4 O at 1.47 to 1.61 Å", "O1": "1 P at 1.47 Å and 1 Ca at 2.24 Å", "O2 and O5": "1 P at 1.51 Å, 1 Co at 2.13 Å and 1 Ca at 2.33 to 2.41 Å", "O3 and O4": "2 P at 1.60 to 1.61 Å (130 to 140° apart)", "O6": "1 P at 1.47 Å and 1 Co at 2.06 Å (P–O–Co 162°)"}, "shortest_distances_of_other_pairs_Å": {"Ca–Co": 3.36}, "lowest_mixture_of_other_formulas": [{"formula": "CaP2O6", "space_group": "Cc", "share_of_atoms": 0.5, "formation_energy_eV_per_atom": -2.82}, {"formula": "CoP2O6", "space_group": "C2/c", "share_of_atoms": 0.5, "formation_energy_eV_per_atom": -2.231, "structure_is_from": "the Materials Project"}], "energy_above_that_mixture_meV_per_atom": 0}, "notes_on_the_results": {"notes": ["DFT reaches this structure both by itself and after a learned potential has taken the relaxation's first steps. No distortion of lower symmetry was looked for, except any that an order of spins or orbitals brings, so the crystal may be unstable against one.", "Through its 6 O, Ca shares edges with 2 Co, and corners with 6 P. Through its 6 O, Co shares edges with 2 Ca, and corners with 6 P. Through its 4 O, P1 shares corners with 2 Ca, 1 Co and 2 P (P–O–P 130 to 140°). Through its 4 O, P2 shares corners with 1 Ca, 2 Co and 2 P (P–O–P 130 to 140°).", "Occupations of the d shells' natural orbitals, out of 1 for each spin, with U = 2.3 eV on Co: Co, majority 1.00 × 3, 0.99 × 2 and minority 1.00 × 2, 0.09 × 2, 0.03.", "The electrons with a U may settle in several states, and this is the lowest that a search found in this cell.", "The band gap is direct, at the zone-boundary point k = (1, 0, 0). The conduction bands are as low at the zone-boundary point k = (0.5, 0.5, −0.5), to within 0.01 eV. Here k is in the reciprocal axes of the conventional cell."]}, "run_times": {"relaxation_and_ground_state": ["The learned potential PET-OMat, first guess at the structure, which DFT may not use (36 atoms): 11 s on 4 vCPUs (AMD EPYC).", "r²SCAN+U single point, 19 runs (spin-polarised): from 11 s (36 atoms, 18 k-points) to 51 s (36 atoms, 84 k-points) on 16 vCPUs (AMD EPYC), summing to 7.2 min.", "r²SCAN+U single point (36 atoms, 18 k-points, light settings): 17 s on 4 vCPUs (AMD EPYC).", "r²SCAN+U search for the lowest filling of the orbitals, 2 runs (36 atoms, 9 k-points, spin-polarised, light settings): 5.8 to 7.3 min each on 4 vCPUs (AMD EPYC).", "r²SCAN+U search for the lowest filling of the orbitals (36 atoms, 9 k-points, spin-polarised, light settings): 18 s on 16 vCPUs (AMD EPYC).", "r²SCAN+U relaxation, 2 runs (36 atoms, spin-polarised): 29 s (18 k-points, 7 steps) and 30 s (16 k-points, 8 steps) on 16 vCPUs (AMD EPYC).", "r²SCAN+U single point with band energies, 2 runs (36 atoms, 84 k-points, spin-polarised): 74 s (bands at 83 k-points) and 84 s (bands at 110 k-points) on 16 vCPUs (AMD EPYC).", "Together these used 3.9 vCPU-hours."]}}